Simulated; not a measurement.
{"formula": "CoSb3", "space_group": "Im-3", "property": "the elastic constants, and the bulk, shear and Young's moduli, in a hybrid", "method": {"name": "small strains in a hybrid, starting from the crystal as relaxed in HSEsol", "program": "dft", "run_in": "HSEsol", "as_run": ["The DFT code strained the relaxed crystal in HSEsol. Its stresses are corrected for a coarse k-mesh by runs of r²SCAN."], "in_general": "The crystal is strained slightly along each independent direction, in the hybrid that relaxed it and its own magnetic order. Each cell's atoms are relaxed on a coarse k-mesh, and r²SCAN's change of stress on a fine one corrects for that, except in a magnetic or correlated insulator, or where a strain nearly closes r²SCAN's gap. The moduli are Hill's means at 0 K. The DFT code relaxes the crystal and each strained cell's atoms, and gives the stresses. Our own scripts combine them and fit the constants."}, "notes": ["The DFT code strained the relaxed crystal in HSEsol. Its stresses are corrected for a coarse k-mesh by runs of r²SCAN."], "structure": {"cell": {"a": 8.923}, "sites": [["Co", "8c", 0.25, 0.25, 0.25], ["Sb", "24g", 0, 0.1585, 0.3345]], "relaxed_in": "HSEsol", "starting_structure": "a measured one from the Crystallography Open Database"}, "values": {"bulk_modulus_in_GPa": 103, "shear_modulus_in_GPa": 74, "Young's_modulus_in_GPa": 179}, "notes_on_the_results": {"notes": ["Elastic constants in GPa (atoms relaxed under strains of about 1%): C₁₁ = 226, C₁₂ = 41.6, C₄₄ = 63.5.", "A polycrystal, by Hill's mean: bulk modulus 103 GPa, shear modulus 73.8 GPa, Young's modulus 179 GPa, Poisson's ratio 0.21.", "Held at the hybrid's lattice and not its own, and with its atoms relaxed, r²SCAN gives a bulk modulus of 113 GPa and a shear modulus of 71.8 GPa."]}, "run_times": {"this_calculation": ["r²SCAN relaxation in a fixed cell for the elastic constants, 3 runs (16 atoms, 6×6×6 k-mesh, 4 steps): 21 to 73 s each on 16 vCPUs (AMD EPYC), summing to 2.6 min.", "HSEsol relaxation in a fixed cell for the elastic constants, 2 runs (16 atoms, 2×2×2 k-mesh): 4.1 min (5 steps) and 4.5 min (4 steps) on 16 vCPUs.", "r²SCAN single point for the elastic constants, 2 runs (16 atoms, 2×2×2 k-mesh): 6 s each on 4 vCPUs (AMD EPYC).", "r²SCAN single point for the elastic constants, 2 runs (16 atoms, 6×6×6 k-mesh): 20 to 34 s each on 16 vCPUs.", "Together these used 3.3 vCPU-hours."]}}